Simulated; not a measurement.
{"formula": "NiPS3", "space_group": "R-3", "property": "one free layer's structure and bands, and the energy to peel it off the crystal", "method": {"name": "r²SCAN+rVV10, with HSE06 for the gap that is marked so", "program": "dft", "known_error": "Layers with moments or a Hubbard U are all but untested against measurement, and in our tests of r²SCAN+rVV10 on others its exfoliation energies lay within the wide scatter of measurements for three crystals and 35% under the one measurement for a fourth, the gaps of 11 monolayers were on average a fifth narrower than tunnelling spectra give on a substrate (which itself narrows them), and the ionisation energies of three dichalcogenides were within 0.15 eV of the usual values on a substrate, so that with the narrow gaps their affinities came out 0.4 to 0.6 eV too large, while wide-gap BN's ionisation energy was 1.5 eV too small. Those tests were all without HSE06."}, "notes": ["The gap is called direct or indirect in the zone of the layer's magnetic cell.", "X lies along the layer's a, and Y along its b.", "The layer's values leave out spin–orbit coupling.", "The free layer keeps the order of spins that it has within the crystal, and no other was tried.", "The shortest contact between the crystal's layers is S–S.", "The layer was relaxed with about 14 Å of vacuum between its images, keeping its symmetry, and wasn't tested for distortions or unstable vibrations. Its cell is converged to about 0.3% by its stress, with any steps made between relaxations in fixed cells.", "The space group and the ground state are the bulk crystal's, as are the sizes of the errors in the later notes, though their warnings about the method hold for the layer too.", "The remaining notes are on the crystal's structure and ground state.", "Without a U, the gap in r²SCAN+rVV10 of a compound with moments on an open d shell can be several times too narrow.", "r²SCAN+rVV10 can choose the wrong magnetic order, or give one to a crystal that really has none."], "caution": "Some of these results are doubtful; see the notes after them.", "values": {"exfoliation_energy_meV_per_Å2": 17.9, "exfoliation_energy_meV_per_atom": 52, "exfoliation_energy_from_a_better_stacking_meV_per_Å2": 18.3, "layer_band_gap_eV": 1.69, "layer_gap_is_direct": null, "layer_least_direct_gap_eV": 1.75, "layer_least_direct_gap_at": "a point 0.4 of the way from Γ to X", "layer_band_gap_hse06_eV": 3.05, "layer_ionisation_energy_eV": 6.28, "layer_electron_affinity_eV": 4.59, "layer_magnetic_order": "antiferromagnetic", "layer_thickness_between_outermost_nuclei_Å": 3.06, "layer_strain_when_freed_percent": 0.0, "layer_spacing_in_the_crystal_Å": 6.34, "shortest_contact_between_layers_Å": 3.8}, "structure": {"free_layer": {"layer_group_in_its_standard_setting": "p-31m", "cell": {"a": 5.808, "b": 10.056, "gamma": 90.0}, "columns": ["element", "x", "y", "height_Å", "moment_within_its_sphere_μB"], "atoms": [["Ni", 0.499, 0.1663, 0.0, -1.39], ["Ni", 0.499, 0.8337, 0.0, 1.39], ["Ni", 0.999, 0.3337, 0.0, -1.39], ["Ni", 0.999, 0.6663, 0.0, 1.39], ["P", 0.4991, 0.5, -1.08, 0.0], ["P", 0.9991, 0.0, -1.08, 0.0], ["P", 0.4988, 0.5, 1.08, 0.0], ["P", 0.9988, 0.0, 1.08, 0.0], ["S", 0.1575, 0.5, -1.532, 0.0], ["S", 0.6575, 0.0, -1.532, 0.0], ["S", 0.1702, 0.171, -1.527, -0.07], ["S", 0.1702, 0.829, -1.527, 0.07], ["S", 0.6702, 0.329, -1.527, -0.07], ["S", 0.6702, 0.671, -1.527, 0.07], ["S", 0.3278, 0.329, 1.527, -0.07], ["S", 0.3278, 0.671, 1.527, 0.07], ["S", 0.8278, 0.171, 1.527, -0.07], ["S", 0.8278, 0.829, 1.527, 0.07], ["S", 0.3405, 0.0, 1.532, 0.0], ["S", 0.8405, 0.5, 1.532, 0.0]], "relaxed_in": "r²SCAN+rVV10"}, "bulk_crystal": {"cell": {"a": 5.807, "c": 19.025}, "sites": [["Ni", "6c", 0, 0, 0.1666], ["P", "6c", 0, 0, 0.4431], ["S", "18f", 0.0001, 0.3424, 0.4198]], "relaxed_in": "r²SCAN+rVV10", "starting_structure": "a calculated one from the Open Quantum Materials Database"}}, "ground_state": {"method": "r²SCAN+rVV10", "program": "dft", "energy_above_hull_meV_per_atom": 0, "magnetic_order": "antiferromagnetic"}, "notes_on_the_results": {"notes": ["By an estimate from runs of rigid layers, the crystal would gain 0.3 meV/Å² by sliding its layers to another stacking.", "The layer's gap comes out indirect, with its valence top at a point 0.5 of the way from Γ to X and its conduction bottom at Y, but by under 0.1 eV, too little for the method to settle.", "In HSE06, by the DFT code, at the same positions and without spin–orbit coupling, the layer's gap is 3.05 eV. The crystal's gap in HSE06 is 2.93 eV.", "The cell given is the layer's magnetic one, with 2 times the area of its chemical cell."]}, "run_times": {"this_property": ["r²SCAN+rVV10 single point, 9 runs (20 atoms, spin-polarised): from 7 s to 15 s (both of those: 60 k-points) on 16 vCPUs (AMD EPYC), summing to 1.9 min.", "r²SCAN+rVV10 relaxation in a fixed cell, 3 runs (20 atoms, 12 k-points, spin-polarised, cell with vacuum, 5 steps): 16 to 17 s each on 16 vCPUs (AMD EPYC), summing to 50 s.", "r²SCAN+rVV10 single point with band energies, 3 runs (20 atoms, 12 k-points, spin-polarised, cell with vacuum): from 29 s (bands at 24 k-points) to 50 s (bands at 54 k-points) on 16 vCPUs (AMD EPYC), summing to 1.9 min.", "HSE06 single point with band energies (20 atoms, 6 k-points, bands at 3 k-points, spin-polarised, cell with vacuum): 54 s on 32 vCPUs (AMD EPYC).", "HSE06 single point with band energies (20 atoms, 18 k-points, bands at 5 k-points, spin-polarised): 47 s on 16 vCPUs (AMD EPYC).", "Together these used 1.9 vCPU-hours."]}}